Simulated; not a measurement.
{"formula": "MgWO4", "space_group": "P2/c", "property": "the electronic and static permittivities, Born charges and optical vibrations at Γ", "method": {"name": "the dielectric response, starting from the crystal as relaxed in r²SCAN+D3", "program": "our DFT code", "run_in": "r²SCAN+D3", "as_run": ["Our DFT code calculated the response to a field and the vibrations at Γ by perturbation theory in r²SCAN+D3, for the relaxed crystal."], "by_quantity": ["birefringence: r²SCAN+D3, of the electrons alone, at long wavelengths; in size", "refractive index: r²SCAN+D3, of the electrons alone, at long wavelengths"], "in_general": "Perturbation theory gives the electronic permittivity and, except in most magnets, the Born charges. Where it can't take the ground state's functional, another stands in. Harmonic vibrations give the ions' part. Against measurements, r²SCAN's electronic permittivity was typically 5% off (HSE06's 2%), at worst 31% high or 66% low, and the top frequency 3%. Across 120 crystals, r²SCAN's static permittivity was typically 4% off below 20, and 21% above. Our DFT code gives the electrons' response and force constants. A repeat uses VASP. Our own scripts take slopes where runs give only forces or Berry phases, impose symmetry and sum rules, find the modes, and apply Gonze and Lee's formulas."}, "notes": ["Our DFT code calculated the response to a field and the vibrations at Γ by perturbation theory in r²SCAN+D3, for the relaxed crystal."], "values": {"electronic_permittivity": 4.12, "static_permittivity": 13.1, "refractive_index": 2.029, "birefringence": 0.212, "lowest_optical_vibration_at_Γ_in_cm⁻¹": 100, "highest_vibration_at_Γ_without_the_longitudinal_shift_in_cm⁻¹": 927, "highest_vibration_at_Γ_with_the_longitudinal_shift_in_cm⁻¹": 929}, "structure": {"cell": {"a": 4.668, "b": 5.666, "c": 4.91, "beta": 90.45}, "sites": [["Mg", "2e", 0, 0.1708, 0.25], ["W", "2f", 0.5, 0.683, 0.25], ["O", "4g", 0.2427, 0.1218, 0.5989], ["O", "4g", 0.283, 0.3928, 0.0637]], "relaxed_in": "r²SCAN+D3", "starting_structure": "a measured one from the Crystallography Open Database"}, "notes_on_the_results": {"notes": ["Electronic permittivity ε∞, with the ions held: 4.00 along b, and from 3.74 to 4.61 in the plane of a and c, with a mean of 4.12. Well below the gap and above the vibrations, the mean gives a refractive index of 2.029, and the birefringence is 0.212.", "Born charges in e, as means over directions: Mg +2.63 (principal values +2.33, +2.48 and +3.09), W +5.75 (principal values +4.42, +5.55 and +7.27), O1 −2.00 (principal values −3.68, −1.29 and −1.03), O2 −2.19 (principal values −3.67, −1.90 and −0.99).", "Static permittivity, with the ions free and the cell held: 10.7 along b, and from 10.6 to 18.0 in the plane of a and c, with a mean of 13.1. Of the 8.98 that the ions add to the mean, 2.14 comes from the vibration at 245 cm⁻¹ (kinetic energy 75% O and 20% W), 1.11 from that at 309 cm⁻¹ (75% Mg and 18% O) and 0.99 from that at 574 cm⁻¹ (89% O and 10% W). The lowest vibration that adds 0.1 or more is at 199 cm⁻¹ (72% O and 23% Mg), and adds 0.39. The polar vibrations' mean frequency, weighted by what each adds and taken over inverse squares, is 308 cm⁻¹.", "Optical vibrations at Γ, without the longitudinal shift, run from 100 to 927 cm⁻¹, and number 33. The lowest one's kinetic energy is 90% W, and the highest one's 96% O. With the field that a long polar wave brings, the highest frequency in any direction is 929 cm⁻¹."]}, "run_times": {"this_calculation": ["Our DFT code, r²SCAN+D3 DFPT Γ-point phonons, permittivity and Born charges with their ground state (12 atoms, 72 k-points, 288-point k-mesh for the field's response in a reduced basis): 5.0 min on 16 vCPUs (Intel Xeon)."]}}